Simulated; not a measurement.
{"formula": "Cu2GaTe2Se", "space_group": "Cc", "property": "electric field gradients and quadrupole couplings", "method": {"name": "r²SCAN+rVV10", "program": "dft", "known_error": "In our tests on 74 crystals, 83 quadrupole couplings of various elements lay typically 10% from the measured ones, and within 25% four times in five, though small ones can be far off."}, "notes": ["The gradients are for atoms at rest. Vzz is the tensor's principal value of largest size. A coupling is the size of eQVzz/h, for the isotope's tabulated quadrupole moment Q (Stone, IAEA, INDC(NDS)-0833, 2021). A site's number counts its element's sites in the structure's order.", "Spin–orbit coupling is left out, which can move the gradients at and beside Te. In our tests it moved some heavy elements' by next to nothing, and Bi's in Bi₂Se₃ by over half."], "caution": "Some of these results are doubtful; see the notes after them.", "structure": {"cell": {"a": 7.142, "b": 12.359, "c": 7.008, "beta": 109.81}, "sites": [["Cu", "4a", 0, 0.0836, 0], ["Cu", "4a", 0.02, 0.261, 0.499], ["Ga", "4a", 0.0145, 0.4209, 0.0066], ["Te", "4a", 0.1268, 0.085, 0.3821], ["Te", "4a", 0.1428, 0.2462, 0.8811], ["Se", "4a", 0.1427, 0.4184, 0.3823]], "relaxed_in": "r²SCAN+rVV10", "starting_structure": "a calculated one from the Open Quantum Materials Database"}, "values": {"sites": {"Cu1": {"Vzz_1e21_V_per_m2": -1.29, "asymmetry": 0.9, "Vzz_axis": "towards a neighbouring Se", "isotope": "63Cu", "quadrupole_coupling_size_MHz": 6.86, "highest_NQR_line_MHz": 3.87}, "Cu2": {"Vzz_1e21_V_per_m2": -1.66, "asymmetry": 0.8, "Vzz_axis": "towards a neighbouring Se", "isotope": "63Cu", "quadrupole_coupling_size_MHz": 8.83, "highest_NQR_line_MHz": 4.86}, "Ga": {"Vzz_1e21_V_per_m2": -2.48, "asymmetry": 0.75, "isotope": "69Ga", "quadrupole_coupling_size_MHz": 10.3, "highest_NQR_line_MHz": 5.59}, "Te1": {"Vzz_1e21_V_per_m2": 20.6, "asymmetry": 0.39}, "Te2": {"Vzz_1e21_V_per_m2": 19.5, "asymmetry": 0.45}, "Se": {"Vzz_1e21_V_per_m2": -14.1, "asymmetry": 0.84}}}, "ground_state": {"method": "r²SCAN+rVV10", "program": "dft", "energy_above_hull_meV_per_atom": 15, "magnetic_order": "none"}, "notes_on_the_results": {"notes": ["At Cu2, a coarser mesh of k-points changes the gradient by 5%.", "By Löwdin's projections, Cu1's d orbitals hold 9.76 electrons, and dxy + dx²−y² − (dxz + dyz)/2 − dz² is −0.02, with z along the axis of Vzz; Cu2's d orbitals hold 9.75 electrons, and dxy + dx²−y² − (dxz + dyz)/2 − dz² is −0.01, with z along the axis of Vzz. These counts move charge from anions to cations, so they compare only between sites with like neighbours, and to about 0.03 electron. A positive imbalance makes Vzz more positive, but uneven p orbitals, which aren't counted, often outweigh it.", "At Ga, Te1, Te2 and Se, a coarser mesh of k-points may change the gradient by up to a quarter, or by 0.04 × 10²¹ V/m² where it is small.", "Where the asymmetry is near 1, Vzz's sign and axis say little."]}, "run_times": {"this_property": ["r²SCAN+rVV10 single point with electric field gradients, 2 runs (12 atoms): 29 s (288 k-points) and 90 s (9×9×9 k-mesh) on 16 vCPUs (AMD EPYC).", "r²SCAN+rVV10 single point (12 atoms, 288 k-points): 39 s on 16 vCPUs (AMD EPYC).", "Together these used 42 vCPU-minutes."]}}